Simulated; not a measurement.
{"formula": "MnIrZn2", "space_group": "Fm-3m", "property": "orbital make-up of the electronic states", "method": {"name": "r²SCAN, with Löwdin's projections of the states", "program": "our DFT code", "known_error": "In our tests on 61 crystals, our DFT code and VASP agreed within 0.05 eV on a centre and 1 point on a share nine times in ten, but another choice of orbitals often changes a share by 10 to 60% of itself, and typically moves a centre by 0.1 eV, or by 0.3 for an early metal's d and 0.7 for a metal's p."}, "notes": ["Our DFT code projects the states on free atoms' orbitals, made orthogonal by Löwdin's method, and our own script averages over energy, so counts and shares are approximate.", "A shell's centre is the mean energy of the middle 80% of its filled states, over all its element's atoms, and its marks are the means around their 10% and 90% points. Its count includes its share of the bonds, so a formally empty shell has one too.", "In our tests against measurement (in arXiv:1505.05245 and arXiv:2007.11150), r²SCAN put the d states of Zn and Cd 1.6 to 3.2 eV too high.", "Energies are from the Fermi level, and states are counted down to −12 eV, or −17 for Zn 3d. A shell may have gaps between its marks, so its centre is a mean and needn't be a level. Weight in a distant band can pull a mark far out, and the centre too.", "Densities of states are of both spins, and are converged to about 5%, except beside narrow peaks and in dips. Those at the Fermi level are averaged over about 0.1 eV, so beside a steep edge they take in its tail.", "These states are calculated without spin–orbit coupling, which would split Ir 5d.", "The remaining notes are on the crystal's structure and ground state.", "r²SCAN can give a metal moments that are too large, or that the real one lacks, and can choose the wrong order."], "caution": "Some of these results are doubtful; see the notes after them.", "values": {"filled_shells": {"Mn 3d": {"electrons_per_atom": 5.7, "centre_eV": -3.38, "lower_mark_eV": -5.4, "upper_mark_eV": -1.6}, "Ir 5d": {"electrons_per_atom": 8.5, "centre_eV": -2.76, "lower_mark_eV": -5.7, "upper_mark_eV": -1.3}, "Zn 3d": {"electrons_per_atom": 10.0, "centre_eV": -7.54, "lower_mark_eV": -7.9, "upper_mark_eV": -6.7}}, "states_at_the_fermi_level_per_eV_per_atom": 0.25, "mean_states_per_eV_per_atom_in_ranges_from_the_fermi_level": {"−1.5 to 0 eV": 0.36, "−0.3 to 0 eV": 0.26, "0 to 0.3 eV": 0.24, "0 to 1.5 eV": 0.55}, "shares_at_the_fermi_level_percent": {"Ir 5d": 30, "Mn 3d": 27, "Zn 3d": 2, "the rest": 42}, "states_at_the_fermi_level_per_eV_per_atom_of_its_element": {"Mn 3d": 0.27, "Ir 5d": 0.31, "Zn 3d": 0.008}}, "structure": {"cell": {"a": 6.03}, "sites": [["Mn", "4a", 0, 0, 0], ["Ir", "4b", 0.5, 0.5, 0.5], ["Zn", "8c", 0.25, 0.25, 0.25]], "relaxed_in": "r²SCAN", "starting_structure": "a calculated one from the Open Quantum Materials Database"}, "ground_state": {"method": "r²SCAN", "program": "our DFT code", "energy_above_hull_meV_per_atom": 0, "magnetic_order": "antiferromagnetic"}, "notes_on_the_results": {"notes": ["Within 1.5 eV of the Fermi level the density of states, per eV and atom and averaged over about 0.1 eV, is highest (1.07) at the upper end of that range. Within 1.5 eV of the Fermi level it is lowest (0.22) at +0.30 eV.", "The rest of the states lies in shells that aren't named, such as most elements' outer s, or in no orbital, as between the atoms. At the Fermi level it is so large that the named shells are a poor description. Most metals' empty p shells aren't projected on, so their neighbours' counts and shares take in part of that weight.", "The remaining notes are on the crystal's structure and ground state.", "In its magnetic order, a distortion strains the crystal by up to 0.3%, which is averaged out in the structure that is given."]}, "run_times": {"this_property": ["Our DFT code, r²SCAN single point with density of states (8 atoms, 10×10×10 k-mesh, 18×18×18 k-mesh for the density of states, spin-polarised): 37 s on 16 vCPUs (Intel Xeon)."]}}